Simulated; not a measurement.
{"formula": "Mo2Zn2Al7", "space_group": "C2/m", "property": "optical response and colour of a metal", "method": {"name": "r²SCAN", "program": "dft", "known_error": "In our tests on 21 metals, its reflectance near 633 nm missed the measured one by 4 percentage points in the median, but by 19 to 28 in copper, TiN and AuAl₂, and in an earlier test by 38 in VN."}, "notes": ["The spectrum is that of independent particles, without local fields or spin–orbit coupling. The free electrons' damping isn't calculated, but taken as 0.1 eV. The transitions between bands are smeared by 0.1 eV, and their lifetimes, which would smooth peaks and dips, are left out.", "A reflectance is a flat surface's at normal incidence, and the colour is that of its mirror reflection in daylight. They and ε are means over polarisations. The film is free-standing and has that mean ε, and the sunlight is AM1.5G. The sphere is far smaller than the wavelength, and a value for a range is a mean over photon energy. The dip is the lowest clear local minimum from 390 to 750 nm, and its place is only rough.", "The lowest plasmon is taken as the first energy at which ε₁ rises through zero with an ε₂ under 2, or under 5 if that zero is sharp. The strongest peak of energy loss can lie far higher. Over 8 eV ε₁ often grazes zero, so the plasmon can be many eV wide, and another zero could have counted. Its energy hasn't been tested against measurement."], "values": {"unscreened_plasma_energy_of_free_electrons_eV": 3.29, "least_unscreened_plasma_energy_over_polarisations_eV": 2.39, "polarisation_of_plasmon_and_onset": "in the direction in which the crystal conducts best", "lowest_plasmon_eV": 17.47, "interband_onset_eV": null, "reflectance_percent": {"450 nm": 49, "550 nm": 49, "633 nm": 45, "650 nm": 44}, "permittivity_at_633_nm": {"ε1": 16, "ε2": 15}, "dip_in_reflectance": {"wavelength_nm": 700, "reflectance_percent": 43}, "interband_ε2": {"0.5 eV": 18, "0.75 eV": 14, "1 eV": 14, "1.25 eV": 19, "1.5 eV": 18, "2 eV": 16, "3 eV": 20, "5 eV": 17}, "colour_CIELAB": {"L*": 75, "a*": -3, "b*": -1, "C*": 3}, "sunlight_absorbed_by_an_opaque_piece_percent": 52, "daylight_through_a_10_nm_film_percent": 21, "width_of_hyperbolic_range_eV": 0.0, "absorption_of_a_small_sphere_in_water_um2_per_um3": {"400 to 700 nm": 7.8, "700 to 1350 nm": 4.4}, "mean_interband_ε2_from_800_to_2500_nm": 16}, "structure": {"cell": {"a": 6.688, "b": 8.314, "c": 6.601, "beta": 110.25}, "sites": [["Mo", "4i", 0.3992, 0, 0.7005], ["Zn", "4g", 0, 0.2718, 0], ["Al", "2c", 0, 0, 0.5], ["Al", "4i", 0.1951, 0, 0.9762], ["Al", "8j", 0.1997, 0.3055, 0.6588]], "relaxed_in": "r²SCAN", "starting_structure": "a calculated one from the Alexandria database"}, "ground_state": {"method": "r²SCAN", "program": "dft", "energy_above_hull_meV_per_atom": 79, "magnetic_order": "none"}, "notes_on_the_results": {"notes": ["The free electrons' plasma energy is 3.29 eV (4.1 at 44° from a, 3.2 along b and 2.4 at 24° from c). The plasmon is given for light polarised in the direction in which the crystal conducts best. That polarisation's ε₁ first rises through zero at 0.93 eV, but with an ε₂ of 20 that is too damped to count as a plasmon. The lowest zero that is sharp, or has little loss, is the plasmon at 17.47 eV.", "Up to 8 eV, the mean ε₂ of the transitions between bands has local peaks of 19 at 1.4 eV and 23 at 3.8 eV. For light polarised in the direction in which the crystal conducts best, the ε₂ of the transitions between bands is already over 1 at 0.3 eV, the lowest energy that is looked at, so no onset is given. A clear window, in which it stays under 1 just above the plasmon, is looked for only where the plasmon lies under 5 eV.", "At 633 nm, depending on the polarisation, the reflectance runs from 40 to 48%, a contrast of 7 points by the unrounded values.", "Between 0.5 and 5 eV, a small sphere of it in water absorbs with its most prominent peak at 1.60 eV, where its cross-section for each volume is 6.0 μm² per μm³ and ε is 5.8 + 14i for the polarisation that absorbs most. By 5 eV that cross-section has risen further, to 30. The sphere's plasmon needs ε₁ near −3.5 and a small ε₂.", "From 3.74 eV to 4.45 eV, ε₁ is negative for one polarisation and positive for another, and that is the widest of several such stretches. But to count as hyperbolic it has to be larger in size than ε₂ in both, and no such range is 0.05 eV wide. Within that stretch it comes nearest at 4.11 eV, where ε is −5.4 + 21i at 10° from a and 5.3 + 21i at 30° from c."]}, "run_times": {"this_property": ["r²SCAN single point with independent-particle optics (11 atoms, 384 k-points, 101 bands, k·p interpolation between the k-points): 43 s on 16 vCPUs (AMD EPYC)."]}}